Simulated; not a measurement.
{"formula": "Zr2Au2In", "space_group": "P4/mbm", "property": "Mössbauer parameters", "of": {"nucleus": "197Au"}, "method": {"name": "r²SCAN", "program": "dft", "known_error": "Those of linear gold(I) were 11 to 38% too small, and those of square-planar gold(III) up to 1.9 mm/s off, most of all where the measured one is near zero."}, "notes": ["Spin–orbit coupling is left out, which can move the gradients at and beside Au and In. In our tests it moved some heavy elements' by next to nothing, and Bi's in Bi₂Se₃ by over half.", "The line was fitted to shifts from −1.47 to +2.45 mm/s, so one outside that range may be further off.", "The remaining notes are on the crystal's structure and ground state.", "A real form can lie above another if it is made at high pressure or temperature. DFT can also misrank two forms, as r²SCAN puts rutile above anatase, and hcp Co above bcc."], "structure": {"cell": {"a": 7.482, "c": 3.681}, "sites": [["Zr", "4g", 0.1715, 0.6715, 0], ["Au", "4h", 0.3704, 0.8704, 0.5], ["In", "2b", 0, 0, 0.5]], "relaxed_in": "r²SCAN", "starting_structure": "a calculated one from the Materials Project"}, "values": {"sites": {"Au": {"isomer_shift_mm_per_s": null, "quadrupole_splitting_mm_per_s": -1.06, "Vzz_1e21_V_per_m2": -9.56, "asymmetry": 0.51, "Vzz_axis": "at right angles to c (towards a neighbouring Au)"}}}, "ground_state": {"method": "r²SCAN", "program": "dft", "energy_above_hull_meV_per_atom": 45, "magnetic_order": "none"}, "notes_on_the_results": {"notes": ["The parameters are for atoms at rest. Velocities are for the γ ray of 77.3 keV. The splitting has the sign of eQVzz, for the ground level's tabulated quadrupole moment Q of +547 mb (Stone, IAEA, INDC(NDS)-0833, 2021).", "At Au the isomer shift comes out as +5.81 mm/s.", "By Löwdin's projections in the DFT code, Au's d orbitals hold 9.49 electrons, and dxy + dx²−y² − (dxz + dyz)/2 − dz² is +0.02, with z along the axis of Vzz. These counts move charge from anions to cations, so they compare only between sites with like neighbours, and to about 0.03 electron. A positive imbalance makes Vzz more positive, but uneven p orbitals, which aren't counted, often outweigh it.", "The isomer shift is against a source in Pt, from the density at the nucleus by a straight line that is fitted to the measured shifts of 12 sites. It misses those by nearly a fifth of their range, so the shift isn't given as a value.", "The remaining notes are on the crystal's structure and ground state.", "The crystal lies 45 meV per atom above another structure of this formula, one from the Materials Project in space group P4_2/mnm."]}, "run_times": {"this_property": ["r²SCAN single point with electric field gradients (10 atoms, 1,944 k-points): 2.0 min on 4 vCPUs (Intel Xeon).", "r²SCAN single point with electric field gradients on a coarser k-mesh as a check (10 atoms, 900 k-points): 25 s on 4 vCPUs (Intel Xeon).", "r²SCAN single point (10 atoms, 448 k-points): 23 s on 4 vCPUs (AMD EPYC).", "Together these used 11 vCPU-minutes."]}}